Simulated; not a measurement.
{"material": "amorphous Sc₀.₆La₀.₄O₁.₅ on Si", "family": "amorphous insulators on silicon, germanium and other cubic channels", "design": {"channel": "Si", "host": "Sc", "guest": "La", "share": 0.4, "nitrogen": 0}, "what": "one periodic stack of amorphous Sc₀.₆La₀.₄O₁.₅ and Si(001), with two interfaces", "formula": "La18Sc26O82Si88", "method": "A stack is periodic, with two abrupt interfaces on Si(001), and has no native oxide, interlayer, hydrogen or fixed charge. The insulator has just enough extra anions to take the electrons of the faces' cut bonds. The insulator was melted and quenched between the faces by the learned potential PET-MAD, with every mass set to 25 u, under restraints that keep the channel whole, its back bonds free of anions, the anions apart and the film unpolarised. Then r²SCAN relaxed it for up to about eight steps at one k-point, with the channel's inner planes held, and lined up the two sides by the potentials at their atoms. The insulator's edges are medians over 6 cells of the glass alone, which PET-MAD quenched and r²SCAN relaxed. They are from PBE0 with 1/ε∞ of exact exchange, in one snapshot of PET-MAD's zero-point and 300 K vibrations. The channel's edges are HSE06's at r²SCAN's lattice, with the valence edge raised as spin–orbit coupling raises r²SCAN's. The code is our DFT code, but for the channel's lattice and spin–orbit shift and the glass's ε∞, which are VASP's.", "check_against_measurements": {"summary": "This method failed its check, against internal photoemission from one group on 12 channels and photoemission from seven groups on silicon. Between channels, a change in the insulator's conduction edge over the channel's valence edge was 0.68 eV off (root mean square), where 0.5 was allowed and predicting no change gives 0.70. A change of insulator was 0.69 eV off for electrons, against 0.64, and 0.87 for holes, against 0.92. Without silica, both were about twice as far off as predicting no change. Against internal photoemission, the conduction edges of insulators other than silica lay 0.5 eV too low on silicon, on average, and 0.5 eV too high on germanium. Barriers for holes were 0.7 eV too high on average, and Al₂O₃'s and HfO₂'s on silicon 0.9 to 2.3 eV too high. Nine of the alloy channels weren't compared, SiGe among them. The channel's gap, which the barrier for electrons subtracts, is unchecked, as are the density, the permittivity and the bonds.", "properties": {}}, "caveats": ["The potential feels no long-range field, and it sets where the ions near the interface end up, and so the interface's dipole. Melting eight pairs again in r²SCAN moved their mean barriers by up to 0.7 eV, and the standard errors leave that out.", "A stack has a gap if r²SCAN gives it over 0.3 eV at its one k-point. The others are averaged in, and the mean is unsound if they are the majority.", "By our own rule, a cell is partly crystallised if its cations' strongest Bragg peak is over half a perfect crystal's. Glassy ones have 0.15 to 0.4 of it, and some lie between.", "The hybrid's gaps of these glasses can miss those of real films by about 2 eV either way. Silica's is 9.9 eV against a measured 8.9 (Afanas'ev and Stesmans, 2000)."], "against_photoemission": "This very pair wasn't compared. In the check's LaScO₃ on Si, the insulator's conduction edge over the channel's valence edge is 0.18 eV below one group's measured value, and the barrier for holes is within 0.1 eV of what follows from that group's gap of the insulator. This design may miss by another amount.", "this_stack": {"electron_barrier_ev": 1.714, "hole_barrier_ev": 2.786, "r2scan_gap_at_one_k_point_ev": 1.19}, "mean_of_all_stacks": {"electron_barrier_ev": 1.966, "hole_barrier_ev": 2.535, "percent_with_a_gap": 90.0}, "partly_crystallised": false, "strongest_bragg_peak_of_the_cations": 0.401, "mean_atom_of_the_channel_faces": {"bonds_to_insulator_anions": 2.0, "bonds_to_insulator_cations": 0.0, "bonds_along_the_face": 0.0, "share_with_under_four_bonds": 0.0}, "largest_force_left_ev_angstrom": 0.046, "quench_ps": 13.8, "structure_from_learned_potential": {"lattice_angstrom": [[10.88, 0.0, 0.0], [0.0, 10.88, 0.0], [0.0, 0.0, 31.063]], "sites_fractional": [["Si", 0.0162, 0.0245, 0.4384], ["Si", 0.2277, 0.2329, 0.4352], ["Si", 0.9824, 0.4802, 0.4379], ["Si", 0.28, 0.7676, 0.4425], ["Si", 0.4895, 0.9911, 0.4415], ["Si", 0.778, 0.2676, 0.438], ["Si", 0.5294, 0.522, 0.4449], ["Si", 0.7311, 0.729, 0.4335], ["Si", 0.1239, 0.3769, 0.3928], ["Si", 0.3753, 0.1241, 0.3955], ["Si", 0.1261, 0.8706, 0.3997], ["Si", 0.3813, 0.622, 0.3983], ["Si", 0.6275, 0.3766, 0.3984], ["Si", 0.878, 0.1262, 0.3922], ["Si", 0.6229, 0.8774, 0.3945], ["Si", 0.8713, 0.616, 0.3929], ["Si", 0.0013, 0.252, 0.3488], ["Si", 0.2489, 0.996, 0.352], ["Si", 0.0002, 0.7489, 0.3527], ["Si", 0.2533, 0.503, 0.3518], ["Si", 0.5012, 0.2517, 0.3527], ["Si", 0.7494, 0.0001, 0.3506], ["Si", 0.4981, 0.7502, 0.3511], ["Si", 0.7465, 0.4953, 0.3496], ["Si", 0.125, 0.125, 0.3065], ["Si", 0.375, 0.375, 0.3065], ["Si", 0.125, 0.625, 0.3065], ["Si", 0.375, 0.875, 0.3065], ["Si", 0.625, 0.125, 0.3065], ["Si", 0.875, 0.375, 0.3065], ["Si", 0.625, 0.625, 0.3065], ["Si", 0.875, 0.875, 0.3065], ["Si", 0.0, 0.0, 0.2627], ["Si", 0.25, 0.25, 0.2627], ["Si", 0.0, 0.5, 0.2627], ["Si", 0.25, 0.75, 0.2627], ["Si", 0.5, 0.0, 0.2627], ["Si", 0.75, 0.25, 0.2627], ["Si", 0.5, 0.5, 0.2627], ["Si", 0.75, 0.75, 0.2627], ["Si", 0.125, 0.375, 0.2189], ["Si", 0.375, 0.125, 0.2189], ["Si", 0.125, 0.875, 0.2189], ["Si", 0.375, 0.625, 0.2189], ["Si", 0.625, 0.375, 0.2189], ["Si", 0.875, 0.125, 0.2189], ["Si", 0.625, 0.875, 0.2189], ["Si", 0.875, 0.625, 0.2189], ["Si", 0.0, 0.25, 0.1751], ["Si", 0.25, 0.0, 0.1751], ["Si", 0.0, 0.75, 0.1751], ["Si", 0.25, 0.5, 0.1751], ["Si", 0.5, 0.25, 0.1751], ["Si", 0.75, 0.0, 0.1751], ["Si", 0.5, 0.75, 0.1751], ["Si", 0.75, 0.5, 0.1751], ["Si", 0.125, 0.125, 0.1313], ["Si", 0.375, 0.375, 0.1313], ["Si", 0.125, 0.625, 0.1313], ["Si", 0.375, 0.875, 0.1313], ["Si", 0.625, 0.125, 0.1313], ["Si", 0.875, 0.375, 0.1313], ["Si", 0.625, 0.625, 0.1313], ["Si", 0.875, 0.875, 0.1313], ["Si", 0.0018, 0.9987, 0.089], ["Si", 0.2564, 0.2455, 0.0862], ["Si", 0.005, 0.4975, 0.0855], ["Si", 0.255, 0.7459, 0.0874], ["Si", 0.5051, 0.9976, 0.0847], ["Si", 0.7518, 0.2476, 0.0876], ["Si", 0.5022, 0.4982, 0.0888], ["Si", 0.7561, 0.7467, 0.0861], ["Si", 0.135, 0.3733, 0.0418], ["Si", 0.3878, 0.1275, 0.0392], ["Si", 0.13, 0.8744, 0.0466], ["Si", 0.3847, 0.6235, 0.0436], ["Si", 0.6251, 0.3721, 0.0455], ["Si", 0.8821, 0.1264, 0.0446], ["Si", 0.6354, 0.8728, 0.0404], ["Si", 0.886, 0.6247, 0.0401], ["Si", 0.0283, 0.2258, 1.0], ["Si", 0.2397, 0.0112, 0.0022], ["Si", 0.9968, 0.7748, 0.9977], ["Si", 0.2801, 0.4827, 0.9994], ["Si", 0.4922, 0.2784, 0.9944], ["Si", 0.784, 0.9845, 0.9992], ["Si", 0.5324, 0.7213, 0.9987], ["Si", 0.74, 0.5046, 0.003], ["O", 0.7595, 0.9607, 0.6433], ["Sc", 0.6639, 0.8485, 0.5939], ["O", 0.3022, 0.0028, 0.6595], ["O", 0.6601, 0.4882, 0.5845], ["Sc", 0.8048, 0.5998, 0.5984], ["La", 0.1359, 0.6043, 0.5407], ["Sc", 0.6421, 0.3147, 0.6156], ["O", 0.1585, 0.8793, 0.773], ["Sc", 0.3675, 0.5024, 0.6366], ["O", 0.7128, 0.5112, 0.6942], ["O", 0.1158, 0.1374, 0.4519], ["Sc", 0.1058, 0.8988, 0.5824], ["O", 0.0158, 0.1248, 0.7751], ["Sc", 0.0514, 0.9809, 0.8151], ["O", 0.6293, 0.634, 0.4562], ["O", 0.4775, 0.2511, 0.7999], ["Sc", 0.7794, 0.909, 0.7682], ["La", 0.0702, 0.345, 0.6288], ["La", 0.3455, 0.3105, 0.5461], ["Sc", 0.0364, 0.7296, 0.7567], ["O", 0.4649, 0.5284, 0.8655], ["O", 0.9582, 0.3375, 0.8526], ["O", 0.9232, 0.8406, 0.8056], ["O", 0.9999, 0.0904, 0.8662], ["O", 0.2312, 0.0944, 0.8186], ["O", 0.0086, 0.0586, 0.5726], ["O", 0.155, 0.783, 0.6976], ["O", 0.2248, 0.5482, 0.9576], ["Sc", 0.1065, 0.2387, 0.8325], ["La", 0.578, 0.3706, 0.7303], ["O", 0.7445, 0.979, 0.5546], ["O", 0.293, 0.9358, 0.5662], ["O", 0.378, 0.5164, 0.5717], ["O", 0.9775, 0.2603, 0.9525], ["O", 0.987, 0.5559, 0.6077], ["O", 0.5384, 0.2209, 0.5723], ["O", 0.506, 0.7648, 0.5559], ["La", 0.2716, 0.5187, 0.8244], ["O", 0.2853, 0.2878, 0.4783], ["O", 0.8082, 0.8006, 0.4686], ["O", 0.032, 0.791, 0.5401], ["O", 0.9169, 0.9269, 0.723], ["O", 0.2027, 0.5096, 0.6685], ["O", 0.4878, 0.7618, 0.9513], ["La", 0.114, 0.9977, 0.7016], ["O", 0.3817, 0.3785, 0.9835], ["Sc", 0.3044, 0.9109, 0.8212], ["La", 0.9739, 0.2121, 0.5207], ["La", 0.657, 0.5654, 0.9053], ["O", 0.3427, 0.726, 0.802], ["O", 0.5247, 0.9203, 0.6274], ["O", 0.8797, 0.5566, 0.8813], ["O", 0.1074, 0.3456, 0.5543], ["O", 0.4916, 0.4793, 0.4934], ["Sc", 0.3431, 0.1933, 0.6642], ["O", 0.1724, 0.5837, 0.7558], ["O", 0.8948, 0.8859, 0.986], ["O", 0.7053, 0.0786, 0.7559], ["Sc", 0.3607, 0.85, 0.6223], ["Sc", 0.5775, 0.0754, 0.8052], ["O", 0.9544, 0.0049, 0.4853], ["O", 0.2793, 0.3085, 0.6188], ["O", 0.7822, 0.3706, 0.7655], ["O", 0.5961, 0.1198, 0.8685], ["La", 0.3251, 0.716, 0.7291], ["O", 0.2137, 0.3337, 0.7833], ["O", 0.0413, 0.5414, 0.4799], ["La", 0.5481, 0.7163, 0.8132], ["Sc", 0.8667, 0.5155, 0.73], ["La", 0.877, 0.1999, 0.7269], ["Sc", 0.8231, 0.4365, 0.827], ["O", 0.7406, 0.2045, 0.4838], ["O", 0.89, 0.3641, 0.4547], ["O", 0.7229, 0.716, 0.6396], ["O", 0.426, 0.9991, 0.7785], ["O", 0.6991, 0.2158, 0.6678], ["O", 0.2636, 0.9463, 0.9561], ["Sc", 0.3307, 0.1764, 0.7693], ["Sc", 0.3963, 0.8701, 0.521], ["O", 0.4942, 0.3834, 0.6561], ["O", 0.3816, 0.8831, 0.4514], ["O", 0.6875, 0.3695, 0.8695], ["O", 0.9278, 0.5925, 0.7868], ["O", 0.5552, 0.2508, 0.9483], ["Sc", 0.16, 0.4123, 0.7274], ["Sc", 0.0859, 0.6755, 0.6511], ["O", 0.2178, 0.3422, 0.8723], ["O", 0.5072, 0.5866, 0.7425], ["O", 0.5189, 0.0204, 0.4932], ["O", 0.7213, 0.7615, 0.8869], ["La", 0.7789, 0.2376, 0.9158], ["O", 0.7764, 0.4373, 0.9583], ["Sc", 0.8537, 0.6978, 0.8431], ["O", 0.2062, 0.7345, 0.6056], ["La", 0.0558, 0.9842, 0.9226], ["O", 0.9792, 0.1534, 0.6594], ["O", 0.0614, 0.7573, 0.9513], ["O", 0.4286, 0.8556, 0.8674], ["La", 0.5977, 0.9245, 0.9035], ["O", 0.2145, 0.2268, 0.7061], ["O", 0.4351, 0.6766, 0.6585], ["La", 0.4663, 0.3019, 0.8743], ["Sc", 0.5369, 0.5804, 0.5464], ["O", 0.1595, 0.8893, 0.8677], ["O", 0.9887, 0.3911, 0.7076], ["O", 0.9414, 0.6694, 0.7008], ["La", 0.2739, 0.7435, 0.916], ["O", 0.1581, 0.61, 0.8729], ["O", 0.7954, 0.2245, 0.577], ["O", 0.1291, 0.1137, 0.9886], ["O", 0.7463, 0.0409, 0.9526], ["La", 0.5924, 0.0255, 0.6881], ["Sc", 0.8701, 0.8625, 0.5216], ["Sc", 0.8505, 0.8245, 0.6746], ["O", 0.6574, 0.9062, 0.817], ["La", 0.0558, 0.4633, 0.9108], ["O", 0.6807, 0.8125, 0.7223], ["Sc", 0.6556, 0.1282, 0.5338], ["Sc", 0.6075, 0.659, 0.6901], ["O", 0.2726, 0.7328, 0.4941], ["Sc", 0.8653, 0.0851, 0.6136], ["O", 0.9991, 0.8537, 0.6354], ["O", 0.7727, 0.7265, 0.5567], ["O", 0.7105, 0.5937, 0.8233], ["O", 0.4589, 0.1851, 0.7142], ["O", 0.6372, 0.6123, 0.9873]]}, "structure_after_r2scan": {"lattice_angstrom": [[10.88, 0.0, 0.0], [0.0, 10.88, 0.0], [0.0, 0.0, 31.063]], "sites_fractional": [["Si", 0.0094, 0.0298, 0.4378], ["Si", 0.2237, 0.2322, 0.435], ["Si", 0.9765, 0.4801, 0.4375], ["Si", 0.2696, 0.7691, 0.4399], ["Si", 0.4782, 0.9919, 0.4394], ["Si", 0.7691, 0.271, 0.4359], ["Si", 0.522, 0.5306, 0.4435], ["Si", 0.7299, 0.7338, 0.4339], ["Si", 0.1206, 0.378, 0.3935], ["Si", 0.3698, 0.1264, 0.394], ["Si", 0.1178, 0.874, 0.399], ["Si", 0.3753, 0.6249, 0.397], ["Si", 0.6199, 0.3813, 0.3979], ["Si", 0.873, 0.1296, 0.3914], ["Si", 0.6208, 0.8811, 0.3951], ["Si", 0.8684, 0.6192, 0.3932], ["Si", 0.0007, 0.2522, 0.3486], ["Si", 0.2464, 0.9951, 0.3513], ["Si", 0.9981, 0.7482, 0.3519], ["Si", 0.2508, 0.5013, 0.3513], ["Si", 0.4997, 0.2518, 0.3519], ["Si", 0.7481, 0.9999, 0.3502], ["Si", 0.498, 0.7515, 0.351], ["Si", 0.7457, 0.4961, 0.3496], ["Si", 0.125, 0.125, 0.3065], ["Si", 0.375, 0.375, 0.3065], ["Si", 0.125, 0.625, 0.3065], ["Si", 0.375, 0.875, 0.3065], ["Si", 0.625, 0.125, 0.3065], ["Si", 0.875, 0.375, 0.3065], ["Si", 0.625, 0.625, 0.3065], ["Si", 0.875, 0.875, 0.3065], ["Si", 0.0, 0.0, 0.2627], ["Si", 0.25, 0.25, 0.2627], ["Si", 0.0, 0.5, 0.2627], ["Si", 0.25, 0.75, 0.2627], ["Si", 0.5, 0.0, 0.2627], ["Si", 0.75, 0.25, 0.2627], ["Si", 0.5, 0.5, 0.2627], ["Si", 0.75, 0.75, 0.2627], ["Si", 0.125, 0.375, 0.2189], ["Si", 0.375, 0.125, 0.2189], ["Si", 0.125, 0.875, 0.2189], ["Si", 0.375, 0.625, 0.2189], ["Si", 0.625, 0.375, 0.2189], ["Si", 0.875, 0.125, 0.2189], ["Si", 0.625, 0.875, 0.2189], ["Si", 0.875, 0.625, 0.2189], ["Si", 0.0, 0.25, 0.1751], ["Si", 0.25, 0.0, 0.1751], ["Si", 0.0, 0.75, 0.1751], ["Si", 0.25, 0.5, 0.1751], ["Si", 0.5, 0.25, 0.1751], ["Si", 0.75, 0.0, 0.1751], ["Si", 0.5, 0.75, 0.1751], ["Si", 0.75, 0.5, 0.1751], ["Si", 0.125, 0.125, 0.1313], ["Si", 0.375, 0.375, 0.1313], ["Si", 0.125, 0.625, 0.1313], ["Si", 0.375, 0.875, 0.1313], ["Si", 0.625, 0.125, 0.1313], ["Si", 0.875, 0.375, 0.1313], ["Si", 0.625, 0.625, 0.1313], ["Si", 0.875, 0.875, 0.1313], ["Si", 0.9997, 0.0001, 0.0888], ["Si", 0.2548, 0.2461, 0.0864], ["Si", 0.0037, 0.4981, 0.0862], ["Si", 0.2528, 0.7476, 0.0875], ["Si", 0.5027, 0.9992, 0.0849], ["Si", 0.7506, 0.2481, 0.0876], ["Si", 0.5007, 0.4991, 0.0888], ["Si", 0.7538, 0.7481, 0.0862], ["Si", 0.1316, 0.373, 0.0426], ["Si", 0.3837, 0.1278, 0.039], ["Si", 0.127, 0.8758, 0.0464], ["Si", 0.3793, 0.623, 0.0438], ["Si", 0.623, 0.3719, 0.0454], ["Si", 0.8774, 0.1257, 0.0439], ["Si", 0.6302, 0.8736, 0.0405], ["Si", 0.8828, 0.6242, 0.041], ["Si", 0.0238, 0.2278, 0.0005], ["Si", 0.2339, 0.0133, 0.0016], ["Si", 0.9908, 0.7749, 0.9992], ["Si", 0.2749, 0.4816, 0.9996], ["Si", 0.4877, 0.2797, 0.995], ["Si", 0.7772, 0.9838, 0.9984], ["Si", 0.5264, 0.7213, 0.9996], ["Si", 0.7367, 0.5059, 0.0033], ["O", 0.7317, 0.9606, 0.6389], ["Sc", 0.6345, 0.8603, 0.5926], ["O", 0.2478, 0.9944, 0.6542], ["O", 0.6367, 0.5002, 0.5809], ["Sc", 0.7789, 0.6113, 0.5957], ["La", 0.1148, 0.6212, 0.541], ["Sc", 0.6149, 0.3279, 0.612], ["O", 0.1241, 0.8844, 0.7748], ["Sc", 0.3409, 0.5076, 0.6374], ["O", 0.6885, 0.5154, 0.696], ["O", 0.1129, 0.1368, 0.4519], ["Sc", 0.0789, 0.9092, 0.587], ["O", 0.9762, 0.1261, 0.778], ["Sc", 0.0169, 0.9853, 0.8174], ["O", 0.6252, 0.6388, 0.4542], ["O", 0.4417, 0.2588, 0.7993], ["Sc", 0.745, 0.917, 0.7665], ["La", 0.0415, 0.354, 0.6297], ["La", 0.3115, 0.3146, 0.5478], ["Sc", 0.0157, 0.7242, 0.7599], ["O", 0.4436, 0.5377, 0.8675], ["O", 0.9261, 0.339, 0.8581], ["O", 0.89, 0.8438, 0.802], ["O", 0.9644, 0.0915, 0.8705], ["O", 0.1942, 0.0975, 0.8204], ["O", 0.9624, 0.0516, 0.5726], ["O", 0.1218, 0.7791, 0.7025], ["O", 0.2144, 0.5455, 0.9582], ["Sc", 0.0775, 0.2437, 0.8365], ["La", 0.5497, 0.3752, 0.7301], ["O", 0.7077, 0.9924, 0.552], ["O", 0.2632, 0.9361, 0.5637], ["O", 0.3463, 0.5221, 0.5718], ["O", 0.9707, 0.2665, 0.9537], ["O", 0.9586, 0.5624, 0.6089], ["O", 0.5104, 0.2351, 0.5696], ["O", 0.4736, 0.7727, 0.5575], ["La", 0.2503, 0.5161, 0.8259], ["O", 0.2866, 0.2829, 0.4779], ["O", 0.8056, 0.8011, 0.4705], ["O", 0.0091, 0.8014, 0.5433], ["O", 0.8655, 0.9586, 0.7176], ["O", 0.1777, 0.514, 0.6713], ["O", 0.4801, 0.7581, 0.9515], ["La", 0.0756, 0.9929, 0.7032], ["O", 0.3795, 0.3815, 0.9825], ["Sc", 0.2712, 0.9125, 0.8222], ["La", 0.943, 0.2127, 0.5215], ["La", 0.6393, 0.5711, 0.9073], ["O", 0.3154, 0.7315, 0.8018], ["O", 0.4921, 0.9362, 0.6267], ["O", 0.8547, 0.5678, 0.8814], ["O", 0.0842, 0.338, 0.556], ["O", 0.4762, 0.494, 0.4918], ["Sc", 0.2978, 0.1771, 0.6645], ["O", 0.1481, 0.5813, 0.758], ["O", 0.888, 0.8841, 0.9861], ["O", 0.6687, 0.0907, 0.7554], ["Sc", 0.336, 0.8486, 0.619], ["Sc", 0.5413, 0.0808, 0.8038], ["O", 0.9421, 0.0121, 0.484], ["O", 0.2564, 0.3119, 0.6234], ["O", 0.7541, 0.3741, 0.7668], ["O", 0.5637, 0.1223, 0.867], ["La", 0.3003, 0.716, 0.7288], ["O", 0.1765, 0.3344, 0.7853], ["O", 0.0336, 0.5382, 0.4804], ["La", 0.5201, 0.7192, 0.8165], ["Sc", 0.8378, 0.5204, 0.7323], ["La", 0.8502, 0.2044, 0.7276], ["Sc", 0.7975, 0.4405, 0.828], ["O", 0.726, 0.2079, 0.4812], ["O", 0.8812, 0.3656, 0.4536], ["O", 0.692, 0.7186, 0.6385], ["O", 0.387, 0.0077, 0.7782], ["O", 0.6816, 0.2121, 0.6601], ["O", 0.2567, 0.9486, 0.9552], ["Sc", 0.2929, 0.1784, 0.7706], ["Sc", 0.3721, 0.8785, 0.5192], ["O", 0.4858, 0.4119, 0.6543], ["O", 0.3733, 0.8817, 0.4489], ["O", 0.6652, 0.3731, 0.8713], ["O", 0.9056, 0.5894, 0.79], ["O", 0.5488, 0.2477, 0.9487], ["Sc", 0.1308, 0.4139, 0.729], ["Sc", 0.0553, 0.6802, 0.6531], ["O", 0.1879, 0.3473, 0.8739], ["O", 0.4733, 0.5803, 0.7405], ["O", 0.499, 0.0262, 0.4912], ["O", 0.6877, 0.767, 0.8831], ["La", 0.7776, 0.2391, 0.9144], ["O", 0.7736, 0.4432, 0.9577], ["Sc", 0.8246, 0.7027, 0.8414], ["O", 0.1781, 0.7371, 0.6081], ["La", 0.0398, 0.9838, 0.9247], ["O", 0.9515, 0.1675, 0.6572], ["O", 0.0525, 0.753, 0.9525], ["O", 0.3998, 0.8617, 0.8684], ["La", 0.5716, 0.933, 0.9041], ["O", 0.18, 0.2145, 0.7101], ["O", 0.4069, 0.6865, 0.6574], ["La", 0.453, 0.3059, 0.8767], ["Sc", 0.5048, 0.5871, 0.5464], ["O", 0.1292, 0.8912, 0.868], ["O", 0.9606, 0.3983, 0.709], ["O", 0.9085, 0.6793, 0.7052], ["La", 0.2611, 0.7411, 0.9179], ["O", 0.1407, 0.6135, 0.8738], ["O", 0.7693, 0.24, 0.5735], ["O", 0.125, 0.1172, 0.9878], ["O", 0.7399, 0.0371, 0.951], ["La", 0.5723, 0.0356, 0.6859], ["Sc", 0.8507, 0.8811, 0.5234], ["Sc", 0.8163, 0.828, 0.6747], ["O", 0.6226, 0.9131, 0.8147], ["La", 0.0322, 0.4757, 0.9139], ["O", 0.6496, 0.815, 0.7209], ["Sc", 0.6259, 0.1408, 0.5302], ["Sc", 0.5789, 0.6583, 0.6883], ["O", 0.2555, 0.7378, 0.4918], ["Sc", 0.824, 0.1049, 0.6153], ["O", 0.9737, 0.8529, 0.6397], ["O", 0.7499, 0.7456, 0.5572], ["O", 0.6845, 0.595, 0.8215], ["O", 0.428, 0.1894, 0.7085], ["O", 0.6323, 0.6131, 0.9884]]}, "definitions": "The barrier for holes is the channel's valence edge less the insulator's, and that for electrons is the insulator's conduction edge less the channel's. By our own rule, the glass's valence edge passes over one filled level for every 20 anions, which in oxides usually puts it 0.2 to 0.7 eV under the highest, and with nitrogen can put it further. Its conduction edge passes over up to as many empty levels that are spread over fewer than ten atoms.", "run_times": ["r²SCAN and HSE06 on the channel's crystal in our DFT code (8 atoms): 26 s on 16 vCPUs (Intel Xeon).", "melt, quench and vibrations of the glass with PET-MAD, 6 runs (100 atoms): 1,692 to 2,012 s each on 4 vCPUs (AMD EPYC).", "r²SCAN relaxation of the glass in our DFT code, 6 runs (100 atoms): 200 to 399 s each on 16 vCPUs (AMD EPYC, Intel Xeon).", "levels of the glass in our DFT code, once with HSE06 and twice with dielectric-dependent PBE0, 6 runs (100 atoms): 235 to 506 s each on 16 vCPUs (AMD EPYC, Intel Xeon).", "melt and quench of the insulator on the channel with PET-MAD, 10 runs (214 atoms): 553 to 5,271 s each on 16 vCPUs (AMD EPYC, Intel Xeon).", "r²SCAN relaxation of the stack in our DFT code, 10 runs (214 atoms): 145 to 315 s each on 16 vCPUs (AMD EPYC, Intel Xeon)."]}